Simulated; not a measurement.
{"formula": "Cs2C2O4", "space_group": "P2_1/c", "property": "point defect", "of": {"defect": "C vacancy", "site": ["C", "4e", 0.3343, 0.6085, 0.6671]}, "method": {"name": "HSE06 supercell at one k-point, with the atoms held where r²SCAN left them after a search in PBEsol, and corrected for its size", "program": "VASP 6.6.1, with our DFT code for the band gap and the permittivities, and pydefect 0.10.1 for the correction"}, "notes": ["Only the nearest neighbours are listed, so longer bonds may be left out.", "The remaining notes are on the crystal's structure and ground state.", "The gap in r²SCAN is typically 20 to 30% too narrow, by our tests."], "caution": "Some of these results are doubtful; see the notes after them.", "structure": {"cell": {"a": 6.587, "b": 10.968, "c": 8.641, "beta": 97.28}, "sites": [["Cs", "4e", 0.2144, 0.2018, 0.0177], ["Cs", "4e", 0.2693, 0.5894, 0.1663], ["C", "4e", 0.1894, 0.5563, 0.7754], ["C", "4e", 0.3343, 0.6085, 0.6671], ["O", "4e", 0.046, 0.625, 0.8052], ["O", "4e", 0.2262, 0.0494, 0.3297], ["O", "4e", 0.2768, 0.6072, 0.5227], ["O", "4e", 0.5002, 0.152, 0.7657]], "relaxed_in": "r²SCAN", "starting_structure": "a measured one from the Crystallography Open Database"}, "values": {"host_band_gap_eV": 5.91, "stable_charges": [1, 0, -1, -2], "further_charges_may_be_stable": true, "transition_levels": [{"charges": "+1/0", "above_valence_band_eV": 1.04, "below_conduction_band_eV": 4.87}, {"charges": "0/-1", "above_valence_band_eV": 2.8, "below_conduction_band_eV": 3.11}, {"charges": "-1/-2", "above_valence_band_eV": 4.53, "below_conduction_band_eV": 1.38}]}, "ground_state": {"method": "r²SCAN", "program": "our DFT code", "energy_above_hull_meV_per_atom": 19, "magnetic_order": "none"}, "notes_on_the_results": {"notes": ["Charges from +2 to −2 were calculated, in a supercell of 64 atoms whose images lie 10.2 Å apart. There, at one mean-value k-point, away from Γ, VASP relaxed 17 defect structures with PBEsol, and then, with r²SCAN, the best at each charge that the defect held. A relaxation stops, often at its first step in the second functional, once it is predicted to gain under 4 meV more in the first or 8 meV in the second, and that gain is counted. One that runs out of steps may have up to 50 meV left. The size correction (after Kumagai and Oba) uses a static permittivity of 5.9 to 7.0 by axis. Of two sites it is on the one that is lowest at a charge of 0, by 0.00 eV in PBEsol. Its other charges were started only there, and on another site its levels may differ.", "VASP then ran HSE06 on four of the defect's structures and on the perfect cell, with the atoms held. Those are the states that were stable in r²SCAN or might become so, and the hybrid hasn't tested any other charge. The valence-band top is the perfect cell's highest level, moved by r²SCAN's step from its k-point to the true top, and the gap of 5.9 eV is HSE06's by our DFT code.", "As the Fermi level rises through the gap, the defect's charge seems to go from +1 to 0, then −1, then −2. (+1/0) lies 1.04 eV above the valence-band top and 4.87 eV below the conduction-band bottom. (0/−1) lies 2.80 eV above the valence-band top and 3.11 eV below the conduction-band bottom. (−1/−2) lies 4.53 eV above the valence-band top and 1.38 eV below the conduction-band bottom.", "Counting from the valence-band top, the study from r²SCAN's energies, in the same gap, has (+1/0) at 1.04 eV; (0/−1) at 2.68 eV; (−1/−2) at 4.45 eV.", "At a charge of 0, one O atom nearby moves 1.6 Å, into the empty site, and then has 1 C at 1.38 Å and 1 O at 1.47 Å. At a charge of −1, with one unpaired electron and 95% of the atoms' spin on one O, one O atom nearby moves 1.0 Å, and then has 1 C at 1.30 Å, while 2 other O atoms move 0.5 Å. At a charge of +1, with one unpaired electron and 96% of the atoms' spin on two O, one O atom nearby moves 1.6 Å, into the empty site, and then has 1 O at 1.32 Å and 1 C at 1.56 Å. At a charge of −2, its 2 nearest O (at first 1.26 Å away) move by up to 0.1 Å outwards and 0.2 Å inwards, and its nearest C (at first 1.53 Å away) moves about 0.7 Å inwards, and 3 atoms have between them formed 2 C–O bonds of 1.43 Å.", "At a charge of +1, HSE06 leaves a force of 0.8 eV/Å, net of any in the perfect cell, on an atom, so that state might gain up to some tenths of an eV by relaxing.", "The study in r²SCAN has these doubts, which the hybrid hasn't tested. A separate search, for the crystal's doping limits, found this defect lower, with a formation energy at the valence-band top of 9.85 eV at a charge of −2, though perhaps on another site. So a stable charge or a level may be missing or wrong here.", "In the study in r²SCAN, the last hole at a charge of +1 is bound hardly more deeply, if at all, than one that traps itself in the perfect crystal, which gains 1.31 eV with its self-interaction avoided. So it may belong or pass to the host, and that charge may not be stable. In the study in r²SCAN, the last electron at a charge of −2 is bound hardly more deeply, if at all, than one that traps itself in the perfect crystal, which gains perhaps 1.65 eV with its self-interaction avoided. So it may belong or pass to the host, and that charge may not be stable. HSE06 often makes so wide a gap too narrow, by a few tenths of an eV or, in the widest, by over 2 eV, so levels may lie further from one edge or both than is given, and one just inside the true gap may be missed.", "The remaining notes are on the crystal's structure and ground state.", "Only estimates put some other structures of this formula higher, so one may still be lower. They rest partly on a stored DFT result in our DFT code's r²SCAN+rVV10, shifted by a fit to the scale of our DFT code's r²SCAN, and partly on a structure that a learned potential relaxed, and DFT didn't."], "on_the_method": {"known_error": "This sort of defect wasn't checked systematically, but donors' levels deeper than 0.1 eV were 0.3 eV from measured ones on average, and anion vacancies' 0.5 eV."}}, "run_times": {"this_property": ["Our DFT code, r²SCAN single point (32 atoms, 20 k-points): 27 s on 4 vCPUs (AMD EPYC).", "Our DFT code, HSE06 single point with band energies (32 atoms, 12 k-points, bands at 2 k-points): 3.5 min on 16 vCPUs (AMD EPYC).", "Our DFT code, r²SCAN single point with band energies (32 atoms, 45 k-points, bands at 4 k-points): 11 s on 16 vCPUs (AMD EPYC).", "Our DFT code, r²SCAN DFPT Γ-point phonons, permittivity and Born charges with their ground state (32 atoms, 20 k-points, further k-points of its own for the field's response): 81 s on 16 vCPUs (AMD EPYC).", "pydefect, finite-size charge corrections, 19 runs: 2 to 4 s each on 4 vCPUs (AMD EPYC), summing to 47 s.", "Its runs, timed or not, include those on the perfect crystal, and the semilocal search for the defect's structures."]}}